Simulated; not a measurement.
{"formula": "Zr5MnSb3", "space_group": "P-62m", "property": "pair of antisites", "of": {"defect": "Mn and Sb on each other's sites", "charge": 0}, "method": {"name": "r²SCAN supercell, relaxed in a fixed cell", "program": "dft", "known_error": "It wasn't checked against measurement; in our tests larger cells changed it by up to 0.52 eV, and may change it by more where the two atoms aren't neighbours or leave their sites."}, "notes": ["Two nearby atoms of unlike elements, from among Mn, Sb and Zr, were exchanged in an antiferromagnetic supercell of 72 atoms that repeats every 10.5 Å, and all atoms were relaxed in the fixed cell.", "An element's sites are numbered in the order in which the structure lists them.", "The values leave out spin–orbit coupling.", "The remaining notes are on the crystal's structure and ground state.", "r²SCAN can give a metal moments that are too large, or that the real one lacks, and can choose the wrong order."], "values": {"energy_to_exchange_two_nearby_atoms_eV": 0.23}, "structure": {"cell": {"a": 8.689, "c": 5.826}, "sites": [["Zr", "3f", 0.2555, 0, 0], ["Zr", "3g", 0.7137, 0, 0.5], ["Zr", "4h", "1/3", "2/3", 0.2518], ["Mn", "2e", 0, 0, 0.2854], ["Sb", "3f", 0.6093, 0, 0], ["Sb", "3g", 0.3725, 0, 0.5]], "relaxed_in": "r²SCAN", "starting_structure": "a calculated one from the Materials Cloud three-dimensional crystals database, as copied in the data set Massive Atomic Diversity"}, "ground_state": {"method": "r²SCAN", "program": "dft", "energy_above_hull_meV_per_atom": 56, "magnetic_order": "antiferromagnetic"}, "notes_on_the_results": {"notes": ["The cheapest pair is Mn–Sb2 (3.47 Å), whose exchange takes 0.23 eV.", "The mean distance to the atoms that were nearest to each site goes from 2.74 to 2.83 Å with Sb on Mn's site (6 Zr and 1 Mn) and from 3.05 to 3.03 Å with Mn on Sb2's site (9 Zr, which end at 2.83 to 3.19 Å).", "The exchanged atoms' moments: Mn +4.0 μB, against −3.4 on its own site. Each is counted in a sphere whose size follows the atom's shortest bond, so part of a change can come from that. It has a net moment of 5.64 μB.", "A learned potential (PET-OMat) gave DFT its first guesses, and found no other low minimum by pushing the atoms around this pair, leaving aside any in which it goes back. Also relaxed: another Mn–Sb2 (3.47 Å), 0.01 eV higher; Mn–Sb1 (3.78 Å), 0.13 eV higher; another Mn–Sb1 (3.78 Å), 0.15 eV higher; Mn–Zr2 (2.79 Å), 1.56 eV higher; Mn–Zr2 (2.78 Å), 1.58 eV higher. Part of that comparison is only on the relaxation's coarser k-points. Further pairs were relaxed only with that potential, which puts Mn–Zr1 (2.77 Å), another Mn–Zr1 (2.77 Å), Mn–Zr3 (5.02 Å) and 29 more higher, though it can misrank them.", "The remaining notes are on the crystal's structure and ground state.", "The crystal's relaxation began in space group P6_3/mcm with 18 atoms in the primitive cell, and didn't keep that symmetry.", "Against the structure on which the magnetic orders were first compared, the lowest one's relaxation shifts atoms by up to 0.21 Å."]}, "run_times": {"this_property": ["The learned potential PET-OMat, relaxations of a supercell with an antisite pair (72 atoms, 38 defect positions): 48 s on 16 vCPUs (Intel Xeon).", "r²SCAN relaxation in a fixed cell, 10 runs (72 atoms, 15 k-points, spin-polarised): from 6.8 min (5 steps) to 15 min (9 steps) on 16 vCPUs (Intel Xeon), summing to 1.8 h.", "r²SCAN single point, 12 runs (spin-polarised): from 1.7 min (36 atoms, 30 k-points) to 7.8 min (36 atoms, 240 k-points) on 16 vCPUs (Intel Xeon), summing to 65 min.", "r²SCAN single point, 4 runs (72 atoms, 120 k-points, spin-polarised): 11 to 26 min each on 32 vCPUs (Intel Xeon), summing to 67 min.", "Together these used 81 vCPU-hours.", "Its runs, timed or not, include those on the perfect crystal."]}}